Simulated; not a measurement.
{"formula": "YPbSn", "space_group": "Cmcm", "property": "relaxed structure and formation energy", "method": {"name": "r²SCAN", "program": "our DFT code", "known_error": "On alloys and other crystals with few anions or none in our tests, it missed measured formation enthalpies by 0.05 eV per atom and volumes by 1.5% on average. Its competing phases and elements may have used any of our builds. Put on one zero, their energies agreed within 0.13 meV per atom in nine of ten, but about one magnetic run in fifty ended in another state."}, "notes": ["A learned potential took the relaxation's first steps, and DFT finished it. No distortion of lower symmetry was looked for, except any that an order of spins or orbitals brings, so the crystal may be unstable against one.", "The values with spin–orbit coupling rest on a further run, with no atom moved. All the others leave it out. In our tests on six compounds, our DFT code and VASP differed by 0.01 eV per atom on average in the coupling's effect on the formation energy.", "The hull is built from a list of measured and predicted phases of these elements, in the same method. Most of those were relaxed by a learned potential and then loosely by DFT, which in a few left the potential's cell as it was.", "In our tests the cohesive energies of 22 transition metals missed by 0.4 eV per atom on average, and a compound carries its elements' errors in proportion.", "Without spin–orbit coupling, which lowers free atoms of Tl, Pb, Bi and Po, the cohesive energy is too high.", "The states at the Fermi level are averaged over about 0.1 eV.", "The formation energy is relative to hcp Y (ferromagnetic in r²SCAN, unlike the real metal; the moments lower that metal by about 40 meV per Y atom), fcc Pb and grey Sn.", "r²SCAN puts grey tin, the reference for Sn, about 0.1 eV per atom too far below white tin, the metal (against the real difference in Mehl et al., arXiv:2010.07168). So a metal's formation energy can be about 0.1 eV too high for each Sn atom, as our fit to measured intermetallics also finds, with a wide scatter. That changes its energy above the hull only where elemental Sn is a competing phase."], "caution": "Some of these results are doubtful; see the notes after them.", "values": {"formation_energy_eV_per_atom": -0.578, "energy_above_hull_meV_per_atom": 0, "cohesive_energy_eV_per_atom": 3.98, "band_gap_eV": 0.0, "states_at_fermi_level_per_eV_per_atom": 0.42, "unenhanced_sommerfeld_coefficient_mJ_per_K2_per_mol_of_atoms": 1.0, "density_g_per_cm3": 8.33, "volume_Å3_per_atom": 27.56, "magnetic_order": "none", "formation_energy_with_spin_orbit_eV_per_atom": -0.59, "band_gap_with_spin_orbit_eV": 0.0, "states_at_fermi_level_with_spin_orbit_per_eV_per_atom": 0.48, "dimensions_of_bonding": 3, "is_polar": false, "nearest_neighbours_Å": {"Sn–Sn": 3.01, "Pb–Pb": 3.15, "Y–Sn": 3.2}, "neighbours": {"Y": "6 Sn (4 at 3.20 and 2 at 3.46 Å), 4 Pb (2 at 3.39 and 2 at 3.43 Å) and 2 Y at 3.88 Å", "Pb": "4 Pb at 3.15 Å and 4 Y (2 at 3.39 and 2 at 3.43 Å)", "Sn": "2 Sn at 3.01 Å and 6 Y (4 at 3.20 and 2 at 3.46 Å)"}, "shortest_distances_of_other_pairs_Å": {"Pb–Sn": 3.8}, "lowest_mixture_of_other_formulas": [{"formula": "YPb2", "space_group": "Cmcm", "share_of_atoms": 0.5, "formation_energy_eV_per_atom": -0.511, "structure_is_from": "the Materials Project"}, {"formula": "YSn2", "space_group": "Cmcm", "share_of_atoms": 0.5, "formation_energy_eV_per_atom": -0.639, "structure_is_from": "the Materials Project"}], "energy_above_that_mixture_meV_per_atom": -3}, "structure": {"cell": {"a": 4.505, "b": 16.71, "c": 4.393}, "sites": [["Y", "4c", 0, 0.0957, 0.25], ["Pb", "4c", 0, 0.747, 0.25], ["Sn", "4c", 0, 0.4385, 0.25]], "relaxed_in": "r²SCAN", "before_relaxation": {"source": "a calculated one from the Alexandria database", "space_group": "Cmcm", "cell": {"a": 4.589, "b": 16.404, "c": 4.418}, "sites": [["Y", "4c", 0, 0.0934, 0.25], ["Pb", "4c", 0, 0.7477, 0.25], ["Sn", "4c", 0, 0.4354, 0.25]]}}, "notes_on_the_results": {"notes": ["Learned potentials relaxed some other structures of this formula and put them higher, and DFT didn't calculate them, so one may still be lower.", "The relaxed crystal is itself among the listed phases, one from Alexandria.", "No lower state came from starting with parallel or opposed spins."]}, "run_times": {"relaxation_and_ground_state": ["The learned potential PET-MAD, first guess at the structure, which DFT may not use (6 atoms): 12 s on 4 vCPUs (Intel Xeon).", "Our DFT code, r²SCAN single point, 10 runs: from 8 s (6 atoms, 224 k-points, light settings) to 23 s (12 atoms, 112 k-points, spin-polarised, light settings) on 4 vCPUs (Intel Xeon), summing to 2.5 min.", "Our DFT code, r²SCAN single point, 3 runs (12 atoms, spin-polarised, light settings): from 5 s to 16 s (both of those: 120 k-points) on 16 vCPUs, summing to 31 s.", "Our DFT code, r²SCAN relaxation, 2 runs (6 atoms): 18 s (512 k-points, 5 steps) and 19 s (280 k-points, 6 steps) on 16 vCPUs (Intel Xeon).", "Our DFT code, r²SCAN single point with band energies (6 atoms, 280 k-points, bands at 238 k-points): 13 s on 16 vCPUs (Intel Xeon).", "Our DFT code, r²SCAN single point with density of states (6 atoms, 140 k-points, 1,120-point k-mesh for the density of states): 15 s on 4 vCPUs (Intel Xeon).", "Our DFT code, r²SCAN+SOC single point with density of states (6 atoms, 140 k-points, 1,120-point k-mesh for the density of states): 18 s on 16 vCPUs (Intel Xeon).", "Together these used 38 vCPU-minutes."]}}